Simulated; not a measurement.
{"formula": "V2WCo9", "space_group": "R3m", "property": "magnetic moments under pressure", "method": {"name": "r²SCAN, from cells of slightly less and more volume with the shape and atoms relaxed, at 0 K", "program": "dft", "known_error": "In our tests of r²SCAN on three strongly magnetic metals, the net moment's fall with pressure was within 12% of the measured one in two of them, but three times too small in YFe₂, and in 29 crystals whose d ln m/d ln V was 1 or more, another meta-GGA found no magnetic order in half, and typically differed by a factor of two in the rest."}, "notes": ["The values leave out spin–orbit coupling.", "The remaining notes are on the crystal's structure and ground state.", "r²SCAN puts the magnetic metals Cr, Fe and Co too low in energy beside many of their compounds, so one that has been made can seem unstable, most of all where that element is among its competing phases.", "r²SCAN can give a metal moments that are too large, or that the real one lacks, and can choose the wrong order."], "caution": "Some of these results are doubtful; see the notes after them.", "structure": {"cell": {"a": 5.008, "c": 18.216}, "sites": [["V", "3a", 0, 0, 0], ["V", "3a", 0, 0, 0.2182], ["W", "3a", 0, 0, 0.4378], ["Co", "9b", 0.1632, 0.8368, 0.774], ["Co", "9b", 0.1681, 0.8319, 0.5524], ["Co", "9b", 0.1712, 0.8288, 0.3286]], "relaxed_in": "r²SCAN", "starting_structure": "a calculated one from the Materials Project"}, "values": {"log_moment_slope_with_log_volume": 2.84, "hydrostatic_bulk_modulus_GPa": 240}, "ground_state": {"method": "r²SCAN", "program": "dft", "energy_above_hull_meV_per_atom": 68, "magnetic_order": "ferrimagnetic"}, "notes_on_the_results": {"notes": ["With 2% less and more volume (steps of 0.02 in ln V), and the shape and atoms relaxed, in the same magnetic order, the pressure changes by +5.16 and −4.45 GPa, which is a bulk modulus of 240 GPa. Each 1% of volume changes a by 0.32% and c by 0.35%.", "The integral of the spin density's size, which is 1.01 μB per atom, changes by −4.89% when squeezed and by +6.47% when stretched, so d ln m/d ln V is 2.84. The net moment changes by −0.037 and +0.143 μB per formula unit.", "Its elastic constants didn't settle whether the structure is mechanically stable, and these results are for it with its symmetry kept."]}, "run_times": {"this_property": ["r²SCAN relaxation in a fixed cell, 5 runs (12 atoms, 700 k-points, spin-polarised): from 37 s to 2.1 min (both of those: 3 steps) on 16 vCPUs, summing to 6.3 min."]}}